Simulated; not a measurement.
{"formula": "TiO2", "space_group": "I4_1/amd", "property": "point defect", "of": {"defect": "interstitial Ni"}, "method": {"name": "HSE06 supercell at one k-point, with the atoms relaxed from where r²SCAN left them after a search in PBEsol, and corrected for its size", "program": "VASP 6.6.1, with our DFT code for the band gap and the permittivities, and pydefect 0.10.1 for the correction", "known_error": "Twelve levels of V to Ni in five semiconductors, none an oxide or halide, lay 0.2 eV too near the valence band on average and up to 0.75; those tests had no relaxation in the hybrid. This method failed a later check on impurities of many sorts, though it would have passed without the cases in Ge. It missed 11 of 52 measured levels, and we allowed at most a fifth. With each missed one put at a band edge, it was off by 17% of the gap on average, and a guess of mid-gap by 24%. That leaves out 54 more, which it hadn't settled or hadn't been run for. Of the 33 in hosts other than Ge it missed 2, and was off by 9%, against that guess's 24%."}, "notes": ["Charges from +4 to 0 were calculated, in a supercell of 72 atoms whose images lie 9.6 Å apart. There, at one mean-value k-point, away from Γ, VASP relaxed 25 defect structures with PBEsol, and then, with r²SCAN, the best at each charge that the defect held. A relaxation stops, often at its first step in the second functional, once it is predicted to gain under 4 meV more in the first or 8 meV in the second, and that gain is counted. One that runs out of steps may have up to 50 meV left. The size correction (after Kumagai and Oba) uses a static permittivity of 27 to 57 by axis.", "Where Ni has a partly filled d or f shell, its levels are less sure, since its starting structures and spins come from semilocal functionals, and a hybrid too can misplace such a shell.", "No charge more positive than +4 was calculated, though it may reach one, so a level may be missing. Only its likeliest places were calculated, so a lower one may have been missed. Only the nearest neighbours are listed, so longer bonds may be left out.", "In such a compound of Ti, HSE06's gap may be too wide as well as too narrow, and the levels' depths err with it.", "The remaining notes are on the crystal's structure and ground state.", "The gap in r²SCAN is typically 20 to 30% too narrow, by our tests."], "caution": "Some of these results are doubtful; see the notes after them.", "structure": {"origin_choice": 2, "cell": {"a": 3.778, "c": 9.583}, "sites": [["Ti", "4a", 0, 0.75, 0.125], ["O", "8e", 0, 0.25, 0.0823]], "relaxed_in": "r²SCAN", "starting_structure": "a measured one from the Crystallography Open Database"}, "values": {"host_band_gap_eV": 3.68, "further_charges_may_be_stable": true}, "ground_state": {"method": "r²SCAN", "program": "our DFT code", "energy_above_hull_meV_per_atom": 0, "magnetic_order": "none"}, "notes_on_the_results": {"notes": ["VASP then relaxed the perfect cell and seven of the defect's structures in HSE06, on the same lattice. The perfect cell's atoms moved by up to 0.01 Å, which gained 0.04 eV, and the defect's structures were given the same moves beforehand. The valence-band top is the perfect cell's highest level, moved by r²SCAN's step from its k-point to the true top. The gap of 3.68 eV is HSE06's by our DFT code on r²SCAN's structure, plus the 0.04 eV by which relaxing widened it at the cell's k-point.", "With r²SCAN, VASP also ran the states that are stable or nearly so in a larger supercell, of 144 atoms whose images lie 12.2 Å apart, but not every run there finished and came to rest. So they all keep the first cell's energies.", "As the Fermi level rises through the gap, the defect's charge goes from +4 to +3, then +2, then +1, then 0. (+4/+3) lies 0.84 eV above the valence-band top and 2.84 eV below the conduction-band bottom. (+3/+2) lies 1.64 eV above the valence-band top and 2.04 eV below the conduction-band bottom. (+2/+1) lies 3.12 eV above the valence-band top and 0.56 eV below the conduction-band bottom. (+1/0) isn't settled: at a charge of 0, a further electron may well be held like the one before it, but this method can't show by how much. It isn't known whether the defect can turn negative.", "Counting from the valence-band top, the study from r²SCAN's energies, in HSE06's gap of 3.64 eV on r²SCAN's structure, has (+4/+3) at 1.00 eV; (+3/+2) at 1.74 eV; (+2/+1) at 2.88 eV; (+1/0) not settled.", "At a charge of +2, it has 4 O at 1.85 Å. At a charge of +1, with one unpaired electron and 85% of the atoms' spin on one Ni, it has 4 O at 1.98 Å. At a charge of +3, with one unpaired electron and 82% of the atoms' spin on one Ni, it has 4 O at 1.78 to 1.81 Å. At a charge of +4, with two unpaired electrons and 83% of the atoms' spin on one Ni and one O, it has 5 O at 1.83 to 1.91 Å.", "The defect's own relaxation in HSE06 gained 0.19 eV at +4, 0.03 eV at +3, 0.01 eV at +2, 0.03 eV at +1 and 0.02 eV at 0.", "At a charge of +3 the defect can capture an electron from the conduction-band bottom, which frees 2.04 eV. The atoms then move, by 1.7 amu^½ Å in mass-weighted distance, and give 0.88 eV to phonons, so the emission peaks at 1.17 eV. Of that relaxation, 0.30 eV is the correction for the cell's size, mostly for the ions' polarisation beyond it. The motion and its forces are only those within the cell. By the forces that set off that motion, the phonons' mean energy is 74 meV, and so the Huang–Rhys factor is 12. That makes the band 0.60 eV wide at half its height in the cold, and 0.63 eV at 300 K. The two states' parabolas cross 0.39 eV up, which is the classical barrier to capture without light. Any error in HSE06's gap passes into these energies. Stiff modes rule the phonons' mean energy, so the Huang–Rhys factor is a lower bound. This isn't the light of a transition within Ni's own d or f shells, which wasn't calculated. In our one test, HSE06 put the emission of C in GaN 0.6 eV too low.", "These further numbers aren't settled. Another state at a charge of 0 isn't counted, since some of the charge is in a band. If it is counted, then by HSE06's own states, at +4, +3, +2, +1 and 0, (+1/0) lies 0.16 eV inside the conduction band. The energy of so spread an electron depends on the cell. At its one k-point, the perfect crystal's lowest empty level lies 0.39 eV above the conduction-band bottom, and the electron gains up to 0.16 eV by exchange with itself.", "In r²SCAN another spin lay about as low at a charge of +2. The hybrid may not have been run with that spin, so such a charge may be more stable than it seems here.", "The functionals r²SCAN and HSE06 agree that this defect can turn positive (a donor level), and that it is stable at a charge of +4, +3, +2, +1 and 0. A level counts here however deep it is, and needn't dope the crystal. Further charges may be stable in each. Of the levels that can be compared, (+2/+1) differs most: r²SCAN and HSE06 put it 79% and 85% of the way up their gaps, and differ by 6% of the gap. Levels that aren't settled in r²SCAN or HSE06 are left out of this comparison, and the functionals may differ more on those. These results aren't independent: the hybrid starts from r²SCAN's structures and spins and tries no other charge, and r²SCAN takes HSE06's band edges. The defect wasn't calculated in DD-RSH-CAM.", "Across a series of dopants between the atoms in this crystal, r²SCAN, HSE06 and DD-RSH-CAM mostly agree on the trend of the levels that all three give as values. Among 14 dopants, 55 pairs of those levels have the same charges and lie at least 5% of the gap apart in some functional, and all three put 48 of these pairs in the same order. That leaves out any level that one of them doesn't settle, on which they may agree less. On whether a dopant can turn positive, negative, both or neither anywhere in the gap, they agree for 9 of the 9 whose stable charges all three give."]}, "run_times": {"this_property": ["Our DFT code, r²SCAN single point (6 atoms, 147 k-points): 3 s on 4 vCPUs (AMD EPYC).", "Our DFT code, HSE06 single point with band energies (6 atoms, 147 k-points, bands at 5 k-points): 23 s on 16 vCPUs (AMD EPYC).", "Our DFT code, r²SCAN single point with band energies (6 atoms, 243 k-points, bands at 4 k-points): 7 s on 4 vCPUs (AMD EPYC).", "Our DFT code, r²SCAN DFPT Γ-point phonons, permittivity and Born charges with their ground state (6 atoms, 200 k-points, further k-points of its own for the field's response): 23 s on 4 vCPUs (Intel Xeon).", "pydefect, finite-size charge corrections, 45 runs: 1 to 3 s each on 4 vCPUs (AMD EPYC), summing to 95 s.", "Its runs, timed or not, include those on the perfect crystal, and the semilocal search for the defect's structures."]}}